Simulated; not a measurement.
{"formula": "CaV2O6", "space_group": "C2/m", "property": "Seebeck coefficient against doping and temperature", "of": {"carriers": "electrons"}, "method": {"name": "Boltzmann equation at a constant relaxation time, on HSE06's bands with spin–orbit coupling, as our own script fitted them to its levels and r²SCAN's", "program": "The DFT code and BoltzTraP2 26.3.1", "known_error": "In our only tests with gaps over 1 eV in r²SCAN, on three oxides and TiCoSb, whose gaps reach 2.2 eV, it fell short of all 14 measured coefficients, typically by a third."}, "notes": ["BoltzTraP2 interpolated the bands from 217 k-points that symmetry leaves distinct, and misses further points near the edges by about 2 meV.", "Each mass is that of one parabolic band with as many electrons and the same conductivity or Seebeck coefficient.", "While one sign of carrier conducts, the coefficient depends on how the relaxation time changes with energy, and not on its length. The second set of values has scattering in proportion to the density of states, which in doped crystals missed measurements by more, nearly always falling short, and sometimes had the wrong sign.", "Doping only moves the Fermi level in the static crystal's bands, which is crude at 10²¹ per cm³. Phonon drag and polarons are left out, and whether the crystal can be so doped or so heated isn't calculated.", "The remaining notes are on the crystal's structure and ground state.", "A crystal with this formula and space group has been made, but this one began from another, predicted structure, and needn't have the same arrangement of atoms.", "In our tests on thirteen oxides of pentavalent V, the gap in r²SCAN was from 13% narrower than the measured one to 30% wider, and more often wider."], "caution": "Some of these results are doubtful; see the notes after them.", "values": {"net_doping_per_cm3": [1e+18, 1e+19, 1e+20, 1e+21], "seebeck_coefficient_microvolt_per_K": {"300 K": [-817, -619, -421, -231], "600 K": [-881, -683, -484, -286], "900 K": [-896, -697, -499, -299]}, "seebeck_coefficient_with_scattering_by_density_of_states_microvolt_per_K": {"300 K": [-766, -568, -372, -195], "600 K": [-872, -674, -476, -282], "900 K": [-902, -704, -505, -307]}, "seebeck_coefficient_by_axis_microvolt_per_K": {"best conducting": {"300 K": [-844, -645, -447, -251], "600 K": [-892, -694, -495, -295], "900 K": [-901, -702, -504, -304]}, "second": {"300 K": [-773, -575, -378, -192], "600 K": [-858, -660, -462, -266], "900 K": [-885, -687, -488, -290]}, "third": {"300 K": [-745, -547, -349, -155], "600 K": [-804, -605, -407, -208], "900 K": [-831, -633, -434, -235]}}, "conductivity_over_relaxation_time_1e18_per_ohm_m_s": {"300 K": [0.0039, 0.039, 0.39, 3.7], "600 K": [0.0035, 0.035, 0.35, 3.5], "900 K": [0.0032, 0.032, 0.32, 3.1]}, "conductivity_over_relaxation_time_by_axis_1e18_per_ohm_m_s": {"best conducting": {"300 K": [0.0078, 0.078, 0.78, 8.0], "600 K": [0.0081, 0.081, 0.81, 8.2], "900 K": [0.0076, 0.076, 0.76, 7.5]}, "second": {"300 K": [0.0027, 0.027, 0.27, 2.3], "600 K": [0.0019, 0.019, 0.18, 1.8], "900 K": [0.0015, 0.015, 0.15, 1.5]}, "third": {"300 K": [0.0012, 0.012, 0.12, 0.94], "600 K": [0.00057, 0.0057, 0.056, 0.51], "900 K": [0.00037, 0.0036, 0.036, 0.34]}}, "fermi_level_above_the_conduction_band_bottom_eV": {"300 K": [-0.18, -0.12, -0.06, 0.0], "600 K": [-0.42, -0.3, -0.18, -0.05], "900 K": [-0.67, -0.49, -0.31, -0.12]}, "conductivity_mass_in_electron_masses": {"300 K": [7.3, 7.3, 7.3, 7.5], "600 K": [8.0, 8.0, 8.0, 8.1], "900 K": [8.9, 8.9, 8.9, 9.0]}, "seebeck_mass_in_electron_masses": {"300 K": [12, 12, 12, 12], "600 K": [10, 10, 10, 9.8], "900 K": [7.5, 7.5, 7.5, 7.2]}, "highest_power_factor_over_relaxation_time_1e10_W_per_m_K2_s": {"300 K": 20, "600 K": 28, "900 K": 28}, "doping_at_that_power_factor_per_cm3": {"300 K": 1e+21, "600 K": 1e+21, "900 K": 1e+21}, "seebeck_coefficient_at_that_power_factor_microvolt_per_K": {"300 K": -231, "600 K": -286, "900 K": -299}, "gap_of_these_bands_eV": 4.51}, "structure": {"cell": {"a": 10.111, "b": 3.636, "c": 7.131, "beta": 103.51}, "sites": [["Ca", "2a", 0, 0, 0], ["V", "4i", 0.2362, 0, 0.6712], ["O", "4i", 0.0901, 0, 0.7282], ["O", "4i", 0.246, 0, 0.3964], ["O", "4i", 0.36, 0, 0.874]], "relaxed_in": "r²SCAN", "starting_structure": "a calculated one from the Alexandria database"}, "ground_state": {"method": "r²SCAN", "program": "dft", "energy_above_hull_meV_per_atom": 0, "magnetic_order": "none"}, "notes_on_the_results": {"notes": ["The electrons are so heavy that they may hop rather than move in bands, which the calculation assumes.", "The bands are r²SCAN's, corrected by a fit to HSE06's own levels at 55 k-points. Near the edges the fit misses a point that is left out of it by about 5 meV, on average.", "The bands have a gap of 4.51 eV, against a gap of 3.21 eV in r²SCAN with spin–orbit coupling.", "Within 0.3 eV of their bottom, the conduction bands have minima at the zone-boundary point k = (0.5, 0.5, 0) (2 valleys), at the zone-boundary point k = (1, 0, 0) (one valley, 0.02 eV higher) and at a point near k = (1, 0.43, 0) (2 valleys, 0.07 eV higher). Here k is in the reciprocal axes of the conventional cell. Valleys with a barrier of under 15 meV between them count as one.", "The values without an axis are for grains of all orientations side by side. In so low a symmetry the axes are the conductivity's principal ones, which are found anew at each doping and temperature. It can conduct under 5% as well along the third as it does at best, so the coefficient there is of little use.", "The highest power factor is sought among the dopings of 10¹⁷ to 10²¹ per cm³ that give the coefficient the carriers' own sign, and leave the Fermi level within 0.5 eV of the gap. At 300, 600 and 900 K it is still rising at one of those limits."]}, "run_times": {"this_property": ["r²SCAN+SOC single point with band energies, 4 runs (9 atoms, 100 k-points): from 9 s (bands at 18 k-points) to 16 s (bands at 97 k-points) on 16 vCPUs (AMD EPYC), summing to 54 s.", "Gaussian-process model of a hybrid's correction to the bands, 3 runs: 2 s each on 4 vCPUs (AMD EPYC), summing to 6 s.", "HSE06+SOC single point with band energies, 2 runs (9 atoms, 50 k-points, light settings): 45 s (bands at 16 k-points) and 46 s (bands at 21 k-points) on 16 vCPUs (AMD EPYC).", "BoltzTraP2, band interpolation and Boltzmann transport (9 atoms, 10 bands, 217 irreducible k-points): 6 s on 4 vCPUs (AMD EPYC).", "BoltzTraP2, band interpolation and search for valleys (9 atoms, 10 bands, 217 irreducible k-points): 3 s on 4 vCPUs (AMD EPYC).", "Together these used 40 vCPU-minutes."]}}